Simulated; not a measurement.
{"material": "Nb₃Te on AlN(0001)", "family": "contacts to nitride semiconductors", "design": {"semiconductor": "AlN", "face": "(0001)", "contact": "Nb3Te"}, "name": "Nb₃Te on AlN(0001)", "semiconductor": "AlN", "semiconductor_face": "(0001)", "contact": "Nb3Te", "contact_structure": "relaxed from COD 1523365", "contact_space_group": "Pm-3n", "spin": "none, so any magnetic order is left out", "terminating_element": null, "segregated_element": null, "method": "Periodic cells of alternating semiconductor and contact, each with two interfaces and its own orientation of the contact, which takes the strain. The learned potential PET-MAD chose each cell's endings and arrangement. Our DFT code then relaxed all but the semiconductor's middle in r²SCAN (PAW, 480 eV). A barrier joins r²SCAN's Fermi level to the bulk's HSE06 band edges through the electrostatic potential in that middle, with spin–orbit coupling in the valence edge. It is the named face's, and the interface energy is the mean of that face's and the opposite one's. The interface energy is against the bulk semiconductor and the strained contact, whose strain energy is the learned potential's, at the chemical potentials given, which are in the middle of any range that is left free, and against the pure element for any added atoms. That with no reservoir has each cell at the potentials that favour it least, of those that the two crystals allow. A relaxation has settled once its forces are under 0.12 eV/Å and the next step promises under 0.03 eV, or once they are under 0.35 eV/Å and two steps have gained under 0.03 eV.", "check_against_measurements": {"summary": "This method failed its comparison with measurements on such contacts. Against published electron barriers of 13 contacts on GaN and AlN, it was 1.16 eV off (root mean square), though studies of n-type and p-type layers differ by more than that among themselves. Within one study, the difference between two contacts was 1.00 eV off, which is worse than the 0.42 eV of predicting none. AlGaN₂, BN, most compounds and interface energies are unchecked. That comparison came before the search was made to favour stoichiometric faces, and a rerun of most of its cases was still worse than predicting none. The calculated gaps of GaN and AlN are 3.15 and 5.61 eV, against a measured 3.43 (Liu et al., MRS Proceedings) and 6.02 (Physical Review B 82, 075208, 2010). So these values are this method's, and aren't known to be a real contact's.", "properties": {}}, "notes": ["with one cell, the barrier is that of the arrangement found, and another search could give a different one", "on this polar face the barrier is rough, as the potential's slope in the semiconductor's middle is followed in a straight line to the face", "every interface is clean and at 0 K; the search lets the outer 3 to 4 Å of each crystal mix, which for a reactive metal can take up most or all of the contact, as that may be only 11 Å thick", "the search is short and can miss the lowest arrangement, and the barriers have no image lowering or band bending", "the k-mesh is shifted to leave out the zone's centre, so states at a band's very edge aren't sampled; a negative barrier means that the Fermi level lies in the band, and its size is rough", "VASP supplied the band edges' small steps from the k-mesh to the true extrema, and the spin–orbit shift", "in choosing the cells, any more or less N than a stoichiometric face has was priced at whichever end of the semiconductor's range of chemical potentials favours it least", "the search could add or remove outer atoms, so the element that meets the contact needn't be the one that usually ends this face"], "electron_barrier_eV": 2.17, "hole_barrier_eV": 3.43, "hse06_band_gap_eV": 5.61, "interface_energy_J_per_m2": 2.24, "interface_energy_with_no_reservoir_J_per_m2": 2.26, "values_are": "means over the cells", "cells_without_a_result": 0, "barrier_standard_error_eV": 0.27, "barrier_standard_error_is": "from the 0.27 eV by which such a contact's cells usually scatter", "chemical_potentials_against_the_elements_eV": {"Al": -1.63, "N": -1.63, "Nb": -0.15, "Te": -0.46}, "cells": [{"contact_face": "(210)", "contact_strains_percent": [5.5, 2.1], "area_angstrom2": 66.8, "formula": "Al72N72Nb35Te12", "electron_barrier_eV": 2.17, "hole_barrier_eV": 3.43, "interface_energy_J_per_m2": 2.24, "rough_electron_barrier_at_the_opposite_face_eV": 2.29, "k_mesh": [6, 2, 1], "largest_force_eV_per_angstrom": 0.177, "relaxation_settled": true, "thickest_mixed_layer_angstrom": 0.0, "contact_atoms": 47, "contact_atoms_over_3.6_angstrom_from_the_semiconductors": 32, "structure_from_the_learned_potential": {"lattice_angstrom": [[0.0, 5.38, 0.0], [-12.424, 0.0, 0.0], [5.672, 1.025, 36.716]], "species": ["Nb", "Nb", "Te", "Nb", "Nb", "Nb", "Te", "Te", "Nb", "Nb", "Nb", "Nb", "Nb", "Nb", "N", "N", "N", "N", "N", "N", "N", "N", "Al", "Al", "Al", "Al", "Al", "Al", "Al", "Al", "N", "N", "N", "N", "N", "N", "N", "N", "Al", "Al", "Al", "Al", "Al", "Al", "Al", "Al", "N", "N", "N", "N", "N", "N", "N", "N", "Al", "Al", "Al", "Al", "Al", "Al", "Al", "Al", "N", "N", "N", "N", "N", "N", "N", "N", "Al", "Al", "Al", "Al", "Al", "Al", "Al", "Al", "N", "N", "N", "N", "N", "N", "N", "N", "Al", "Al", "Al", "Al", "Al", "Al", "Al", "Al", "N", "N", "N", "N", "N", "N", "N", "N", "Al", "Al", "Al", "Al", "Al", "Al", "Al", "Al", "N", "N", "N", "N", "N", "N", "N", "N", "Al", "Al", "Al", "Al", "Al", "Al", "Al", "Al", "N", "N", "N", "N", "N", "N", "N", "N", "Al", "Al", "Al", "Al", "Al", "Al", "Al", "Al", "N", "N", "N", "N", "N", "N", "N", "N", "Al", "Al", "Al", "Al", "Al", "Al", "Al", "Al", "Te", "Nb", "Nb", "Nb", "Te", "Nb", "Nb", "Te", "Nb", "Nb", "Te", "Nb", "Nb", "Nb", "Nb", "Te", "Nb", "Nb", "Te", "Nb", "Nb", "Nb", "Nb", "Te", "Nb", "Nb", "Te", "Nb", "Nb", "Nb", "Nb", "Te", "Nb"], "cartesian_positions_angstrom": [[-9.389, 2.605, -14.66], [-9.404, 5.249, -14.628], [-3.31, 1.268, -14.635], [-0.362, 1.313, -14.438], [-6.424, 1.248, -14.451], [-2.029, 3.985, -13.912], [-6.976, 3.926, -13.434], [-10.713, 1.286, -12.623], [-12.094, 4.196, -12.453], [-4.458, 2.618, -12.333], [-4.626, 0.061, -12.28], [-1.934, 1.481, -12.127], [-7.844, 0.938, -11.992], [-9.344, 3.658, -11.85], [-0.03, 5.295, -10.401], [-6.189, 0.055, -10.39], [-3.165, 0.055, -10.376], [-7.836, 2.628, -10.335], [-1.554, 2.585, -10.289], [-9.213, 5.324, -10.26], [-4.687, 2.753, -10.222], [-10.817, 2.765, -10.151], [-1.607, 4.434, -9.8], [-12.389, 1.764, -9.711], [-6.214, 1.822, -9.679], [-7.665, 4.433, -9.645], [-10.897, 4.525, -9.604], [-4.661, 4.52, -9.631], [-3.154, 1.803, -9.621], [-9.342, 1.751, -9.579], [-1.57, 4.478, -7.868], [-12.419, 1.779, -7.821], [-6.221, 1.794, -7.799], [-7.734, 4.463, -7.782], [-4.664, 4.501, -7.775], [-10.87, 4.511, -7.748], [-3.119, 1.795, -7.765], [-9.308, 1.773, -7.734], [-1.548, 2.695, -7.202], [-0.026, -0.001, -7.18], [-10.88, 2.688, -7.176], [-3.094, 5.376, -7.173], [-4.668, 2.696, -7.163], [-9.304, 5.364, -7.14], [-6.207, 0.01, -7.148], [-7.759, 2.679, -7.143], [-9.312, -0.009, -5.267], [-10.877, 2.686, -5.288], [-6.21, 5.383, -5.275], [-7.761, 2.688, -5.27], [-3.102, 5.377, -5.288], [-4.662, 2.692, -5.284], [-0.012, -0.001, -5.292], [-1.551, 2.693, -5.304], [-10.878, 4.48, -4.676], [-0.005, 1.792, -4.677], [-7.761, 4.481, -4.661], [-9.322, 1.792, -4.671], [-4.655, 4.484, -4.67], [-6.209, 1.795, -4.662], [-1.554, 4.479, -4.671], [-3.102, 1.794, -4.68], [-10.871, 4.483, -2.781], [0.0, 1.793, -2.781], [-7.765, 4.483, -2.781], [-9.318, 1.793, -2.781], [-4.659, 4.483, -2.781], [-6.212, 1.793, -2.781], [-1.553, 4.483, -2.781], [-3.106, 1.793, -2.781], [-9.318, 0.0, -2.193], [-10.871, 2.69, -2.193], [-6.212, 5.38, -2.193], [-7.765, 2.69, -2.193], [-3.106, 5.38, -2.193], [-4.659, 2.69, -2.193], [0.0, 0.0, -2.193], [-1.553, 2.69, -2.193], [-9.318, 0.0, -0.294], [-10.871, 2.69, -0.294], [-6.212, 5.38, -0.294], [-7.765, 2.69, -0.294], [-3.106, 5.38, -0.294], [-4.659, 2.69, -0.294], [0.0, 0.0, -0.294], [-1.553, 2.69, -0.294], [-10.871, 4.483, 0.294], [0.0, 1.793, 0.294], [-7.765, 4.483, 0.294], [-9.318, 1.793, 0.294], [-4.659, 4.483, 0.294], [-6.212, 1.793, 0.294], [-1.553, 4.483, 0.294], [-3.106, 1.793, 0.294], [-10.871, 4.483, 2.193], [0.0, 1.793, 2.193], [-7.765, 4.483, 2.193], [-9.318, 1.793, 2.193], [-4.659, 4.483, 2.193], [-6.212, 1.793, 2.193], [-1.553, 4.483, 2.193], [-3.106, 1.793, 2.193], [-9.318, 0.0, 2.781], [-10.871, 2.69, 2.781], [-6.212, 5.38, 2.781], [-7.765, 2.69, 2.781], [-3.106, 5.38, 2.781], [-4.659, 2.69, 2.781], [0.0, 0.0, 2.781], [-1.553, 2.69, 2.781], [-9.304, 0.001, 4.682], [-10.86, 2.692, 4.667], [-6.221, 5.382, 4.689], [-7.76, 2.693, 4.697], [-3.112, 5.384, 4.726], [-4.666, 2.684, 4.712], [0.004, -0.003, 4.684], [-1.563, 2.688, 4.707], [-10.848, 4.48, 5.24], [0.023, 1.798, 5.224], [-7.767, 4.481, 5.282], [-9.315, 1.791, 5.258], [-4.689, 4.483, 5.253], [-6.23, 1.783, 5.278], [-1.54, 4.487, 5.25], [-3.117, 1.804, 5.274], [-10.838, 4.486, 7.129], [-12.384, 1.812, 7.111], [-9.323, 1.788, 7.16], [-4.705, 4.481, 7.167], [-1.53, 4.488, 7.188], [-7.759, 4.474, 7.214], [-6.238, 1.772, 7.215], [-3.12, 1.809, 7.278], [-3.138, 5.332, 7.648], [-12.349, 0.037, 7.67], [-1.478, 2.677, 7.67], [-7.805, 2.674, 7.771], [-10.845, 2.715, 7.744], [-4.736, 2.718, 7.747], [-9.316, 0.011, 7.765], [-6.234, 5.37, 7.817], [-12.365, 0.062, 9.55], [-3.117, 5.338, 9.566], [-10.867, 2.76, 9.638], [-7.82, 2.648, 9.692], [-9.298, 0.026, 9.669], [-1.501, 2.661, 9.638], [-4.69, 2.701, 9.708], [-6.204, 5.356, 9.804], [-3.102, 1.78, 9.738], [-1.491, 4.497, 9.888], [-7.827, 4.422, 10.29], [-6.277, 1.806, 10.322], [-10.849, 4.564, 10.324], [-12.329, 1.812, 10.336], [-4.587, 4.489, 10.402], [-9.412, 1.792, 10.392], [-1.242, 5.078, 12.382], [-6.348, 5.208, 12.452], [-7.834, 2.491, 12.78], [-11.103, 0.884, 13.008], [-4.857, 2.332, 13.059], [-11.114, 3.577, 13.046], [-3.922, 5.004, 13.611], [-8.723, 5.047, 14.037], [-1.33, 4.929, 15.023], [-9.288, 2.34, 15.144], [-12.496, 2.249, 15.218], [-6.273, 3.688, 15.251], [-6.251, 0.989, 15.27], [-3.071, 2.293, 15.3], [-11.176, 4.964, 15.826], [-3.832, 4.995, 16.467], [-8.729, 5.004, 16.972], [-4.43, 2.304, 17.553], [-7.518, 2.318, 17.558], [-1.27, 3.631, 17.597], [-1.278, 0.935, 17.596], [-10.578, 2.301, 17.535], [-6.282, 5.0, 18.166], [-11.205, 4.989, 18.72], [-3.808, 4.976, 19.328], [-11.909, 2.298, 19.874], [-2.538, 2.271, 19.836], [-8.736, 3.678, 19.869], [-8.732, 0.956, 19.872], [-5.694, 2.306, 19.918], [-1.286, 4.976, 20.426], [-6.298, 5.0, 21.13], [-11.263, 5.018, 21.614]]}, "structure_relaxed_in_r2scan": {"lattice_angstrom": [[0.0, 5.38, 0.0], [-12.424, 0.0, 0.0], [5.649, 1.047, 36.714]], "species": ["Nb", "Nb", "Te", "Nb", "Nb", "Nb", "Te", "Te", "Nb", "Nb", "Nb", "Nb", "Nb", "Nb", "N", "N", "N", "N", "N", "N", "N", "N", "Al", "Al", "Al", "Al", "Al", "Al", "Al", "Al", "N", "N", "N", "N", "N", "N", "N", "N", "Al", "Al", "Al", "Al", "Al", "Al", "Al", "Al", "N", "N", "N", "N", "N", "N", "N", "N", "Al", "Al", "Al", "Al", "Al", "Al", "Al", "Al", "N", "N", "N", "N", "N", "N", "N", "N", "Al", "Al", "Al", "Al", "Al", "Al", "Al", "Al", "N", "N", "N", "N", "N", "N", "N", "N", "Al", "Al", "Al", "Al", "Al", "Al", "Al", "Al", "N", "N", "N", "N", "N", "N", "N", "N", "Al", "Al", "Al", "Al", "Al", "Al", "Al", "Al", "N", "N", "N", "N", "N", "N", "N", "N", "Al", "Al", "Al", "Al", "Al", "Al", "Al", "Al", "N", "N", "N", "N", "N", "N", "N", "N", "Al", "Al", "Al", "Al", "Al", "Al", "Al", "Al", "N", "N", "N", "N", "N", "N", "N", "N", "Al", "Al", "Al", "Al", "Al", "Al", "Al", "Al", "Te", "Nb", "Nb", "Nb", "Te", "Nb", "Nb", "Te", "Nb", "Nb", "Te", "Nb", "Nb", "Nb", "Nb", "Te", "Nb", "Nb", "Te", "Nb", "Nb", "Nb", "Nb", "Te", "Nb", "Nb", "Te", "Nb", "Nb", "Nb", "Nb", "Te", "Nb"], "cartesian_positions_angstrom": [[-9.415, 2.636, -14.639], [-9.41, 5.255, -14.606], [-3.316, 1.289, -14.618], [-0.345, 1.318, -14.442], [-6.39, 1.29, -14.462], [-2.016, 3.992, -13.893], [-6.927, 3.972, -13.41], [-10.72, 1.299, -12.6], [-12.014, 4.096, -12.631], [-4.484, 2.654, -12.32], [-4.592, 0.115, -12.23], [-1.926, 1.552, -12.13], [-7.844, 0.972, -11.953], [-9.316, 3.669, -11.824], [-0.019, 5.329, -10.334], [-6.188, 0.056, -10.344], [-3.167, 0.046, -10.318], [-7.825, 2.64, -10.275], [-1.568, 2.598, -10.248], [-9.203, 5.333, -10.24], [-4.689, 2.75, -10.187], [-10.81, 2.757, -10.112], [-1.59, 4.45, -9.809], [-12.394, 1.769, -9.711], [-6.21, 1.823, -9.666], [-7.66, 4.439, -9.634], [-10.908, 4.527, -9.623], [-4.661, 4.515, -9.62], [-3.152, 1.801, -9.617], [-9.337, 1.756, -9.571], [-1.57, 4.482, -7.829], [-12.421, 1.788, -7.788], [-6.218, 1.792, -7.763], [-7.734, 4.467, -7.75], [-4.667, 4.498, -7.741], [-10.866, 4.513, -7.731], [-3.123, 1.795, -7.736], [-9.304, 1.773, -7.706], [-1.55, 2.699, -7.211], [-0.025, 0.002, -7.193], [-10.879, 2.693, -7.191], [-3.092, 5.377, -7.177], [-4.666, 2.696, -7.162], [-9.306, 5.363, -7.145], [-6.205, 0.011, -7.144], [-7.756, 2.68, -7.145], [-9.311, -0.008, -5.255], [-10.874, 2.69, -5.28], [-6.211, 5.384, -5.257], [-7.762, 2.69, -5.256], [-3.102, 5.379, -5.273], [-4.663, 2.693, -5.265], [-0.01, -0.0, -5.28], [-1.55, 2.694, -5.291], [-10.878, 4.481, -4.688], [-0.003, 1.793, -4.691], [-7.762, 4.482, -4.669], [-9.324, 1.792, -4.683], [-4.653, 4.486, -4.679], [-6.21, 1.796, -4.67], [-1.553, 4.48, -4.684], [-3.1, 1.796, -4.691], [-10.871, 4.483, -2.781], [0.0, 1.793, -2.781], [-7.765, 4.483, -2.781], [-9.318, 1.793, -2.781], [-4.659, 4.483, -2.781], [-6.212, 1.793, -2.781], [-1.553, 4.483, -2.781], [-3.106, 1.793, -2.781], [-9.318, 0.0, -2.193], [-10.871, 2.69, -2.193], [-6.212, 5.38, -2.193], [-7.765, 2.69, -2.193], [-3.106, 5.38, -2.193], [-4.659, 2.69, -2.193], [0.0, 0.0, -2.193], [-1.553, 2.69, -2.193], [-9.318, 0.0, -0.294], [-10.871, 2.69, -0.294], [-6.212, 5.38, -0.294], [-7.765, 2.69, -0.294], [-3.106, 5.38, -0.294], [-4.659, 2.69, -0.294], [0.0, 0.0, -0.294], [-1.553, 2.69, -0.294], [-10.871, 4.483, 0.294], [0.0, 1.793, 0.294], [-7.765, 4.483, 0.294], [-9.318, 1.793, 0.294], [-4.659, 4.483, 0.294], [-6.212, 1.793, 0.294], [-1.553, 4.483, 0.294], [-3.106, 1.793, 0.294], [-10.871, 4.483, 2.193], [0.0, 1.793, 2.193], [-7.765, 4.483, 2.193], [-9.318, 1.793, 2.193], [-4.659, 4.483, 2.193], [-6.212, 1.793, 2.193], [-1.553, 4.483, 2.193], [-3.106, 1.793, 2.193], [-9.318, 0.0, 2.781], [-10.871, 2.69, 2.781], [-6.212, 5.38, 2.781], [-7.765, 2.69, 2.781], [-3.106, 5.38, 2.781], [-4.659, 2.69, 2.781], [0.0, 0.0, 2.781], [-1.553, 2.69, 2.781], [-9.305, 0.002, 4.669], [-10.862, 2.691, 4.663], [-6.215, 5.382, 4.682], [-7.759, 2.692, 4.686], [-3.11, 5.379, 4.702], [-4.664, 2.685, 4.69], [0.002, -0.003, 4.677], [-1.56, 2.688, 4.681], [-10.85, 4.483, 5.253], [0.013, 1.8, 5.242], [-7.763, 4.484, 5.288], [-9.314, 1.791, 5.269], [-4.68, 4.478, 5.273], [-6.221, 1.786, 5.291], [-1.545, 4.479, 5.267], [-3.113, 1.8, 5.278], [-10.836, 4.492, 7.128], [-12.402, 1.811, 7.119], [-9.321, 1.792, 7.154], [-4.692, 4.473, 7.178], [-1.538, 4.474, 7.183], [-7.757, 4.48, 7.191], [-6.222, 1.776, 7.206], [-3.116, 1.801, 7.204], [-3.129, 5.354, 7.69], [-12.361, 0.029, 7.696], [-1.509, 2.66, 7.73], [-7.794, 2.683, 7.783], [-10.854, 2.714, 7.758], [-4.699, 2.696, 7.788], [-9.307, 0.014, 7.792], [-6.232, 5.37, 7.836], [-12.366, 0.052, 9.55], [-3.106, 5.344, 9.586], [-10.864, 2.753, 9.629], [-7.819, 2.675, 9.666], [-9.294, 0.03, 9.68], [-1.519, 2.649, 9.678], [-4.676, 2.681, 9.731], [-6.21, 5.362, 9.782], [-3.101, 1.757, 9.998], [-1.48, 4.493, 9.946], [-7.831, 4.43, 10.36], [-6.309, 1.81, 10.356], [-10.848, 4.55, 10.33], [-12.304, 1.796, 10.39], [-4.608, 4.493, 10.381], [-9.388, 1.808, 10.4], [-1.188, 5.092, 12.398], [-6.262, 5.187, 12.531], [-7.797, 2.5, 12.856], [-11.073, 0.926, 13.047], [-4.874, 2.373, 13.139], [-11.058, 3.591, 13.07], [-3.89, 5.044, 13.62], [-8.699, 5.058, 14.048], [-1.341, 4.938, 15.029], [-9.309, 2.349, 15.188], [-12.481, 2.274, 15.223], [-6.273, 3.721, 15.314], [-6.266, 1.006, 15.306], [-3.067, 2.33, 15.336], [-11.196, 4.978, 15.861], [-3.834, 5.024, 16.494], [-8.752, 5.031, 17.004], [-4.44, 2.333, 17.58], [-7.538, 2.345, 17.586], [-1.279, 3.665, 17.616], [-1.294, 0.969, 17.609], [-10.6, 2.331, 17.543], [-6.292, 5.031, 18.167], [-11.234, 5.015, 18.732], [-3.826, 5.0, 19.331], [-11.939, 2.333, 19.879], [-2.552, 2.305, 19.853], [-8.758, 3.711, 19.89], [-8.763, 0.992, 19.883], [-5.703, 2.332, 19.944], [-1.321, 5.013, 20.461], [-6.328, 5.032, 21.102], [-11.273, 5.06, 21.616]]}}], "run_times": ["structure search with the learned potential PET-MAD (191 atoms): 952 s on 16 vCPUs (AMD EPYC).", "r²SCAN relaxation in our DFT code (191 atoms): 490 s on 16 vCPUs (AMD EPYC).", "r²SCAN single point in our DFT code (191 atoms): 486 s on 16 vCPUs (AMD EPYC)."]}